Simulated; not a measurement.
{"formula": "Ac2AgOsO8", "space_group": "P-1", "property": "plasma frequency and Fermi velocity", "method": {"name": "r²SCAN", "program": "The DFT code and BoltzTraP2 26.3.1", "known_error": "In our tests on 28 metals, its plasma frequencies missed the measured ones by 13% in the median and were mostly too high, most of all in the magnets Fe and FeSn, at 1.7 and 2.6 times the measured."}, "notes": ["BoltzTraP2 interpolated the bands from 1684 irreducible k-points. The sums over the Fermi surface are at 300 K, without spin–orbit coupling. The plasma frequency is Drude's, unscreened. All electrons are taken to have one mean free path λ, which isn't calculated. Correlations that make electrons heavier are left out."], "caution": "Some of these results are doubtful; see the notes after them.", "structure": {"cell": {"a": 4.364, "b": 5.472, "c": 7.236, "alpha": 84.15, "beta": 87.24, "gamma": 84.68}, "sites": [["Ag", "1a", 0, 0, 0], ["Ac", "2i", 0.3024, 0.4856, 0.7572], ["Os", "1b", 0, 0, 0.5], ["O", "2i", 0.2026, 0.018, 0.7282], ["O", "2i", 0.2147, 0.2459, 0.3758], ["O", "2i", 0.2213, 0.6601, 0.0603], ["O", "2i", 0.2891, 0.7552, 0.4392]], "relaxed_in": "r²SCAN", "starting_structure": "a calculated one from the Alexandria database"}, "values": {"plasma_frequency_eV": 2.0, "rms_fermi_velocity_1e5_m_per_s": 3.36, "resistivity_times_mean_free_path_1e-16_ohm_m2": 44.1, "lowest_plasma_frequency_eV": 0.83, "highest_plasma_frequency_eV": 3.26, "resistivity_times_mean_free_path_along_best_axis_1e-16_ohm_m2": 17.6, "resistivity_times_mean_free_path_along_worst_axis_1e-16_ohm_m2": 183}, "ground_state": {"method": "r²SCAN", "program": "dft", "energy_above_hull_meV_per_atom": 18, "magnetic_order": "none"}, "notes_on_the_results": {"notes": ["The plasma frequency is 3.26 eV along c, 0.84 at 14° from [110] and 0.83 at 2° from [1−10], with a root mean square of 2.00. On their own k-mesh, these sums have 0.19 states per eV and atom at the Fermi level.", "The resistivity times λ is 17.6 × 10⁻¹⁶ Ω m² along c, 177 at 14° from the normal to the ac plane and 183 at 15° from a, with a harmonic mean of 44.1.", "Its free electrons move almost only along one direction. Such a metal often opens a gap by a Peierls distortion, which needs a larger cell or less symmetry than the relaxation allows.", "The remaining notes are on the crystal's structure and ground state.", "By the formula's charges, there are holes on its Ag or its anions, which r²SCAN may spread too far. So the real crystal may have moments or a gap, as most other salts with such holes do in our calculations."]}, "run_times": {"this_property": ["r²SCAN single point with band energies, 5 runs (12 atoms, 252 k-points): from 27 s (bands at 631 k-points) to 2.1 min (bands at 1,684 k-points) on 16 vCPUs, summing to 4.2 min.", "BoltzTraP2, band interpolation and Boltzmann transport, 3 runs (12 atoms, 2 bands): from 2 s (242 irreducible k-points) to 15 s (1,684 irreducible k-points) on 4 vCPUs (AMD EPYC), summing to 21 s.", "Together these used 69 vCPU-minutes."]}}